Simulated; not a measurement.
{"series": "The structure and bands of amorphous In–Ga–Zn oxides in which Zn is 1/4 of the cations", "what_changes": "how much of the rest is Ga, in place of In, and the rate of cooling where the members' names differ in it", "about": "These values are gathered from the members' own records, and the series may have further members that aren't given here. A pair of members is compared in the methods that have both. The methods disagree on it if two put it in opposite orders, each by more than any stated margin, and it's otherwise too close to tell if one is within that margin. Signs are counted likewise. A percentage is null where the mean size is within the margin. Agreement between methods doesn't show that they're right.", "quantities": [{"quantity": "gap, in eV", "methods_and_checks": ["Plane-wave PAW calculations in the DFT code, on periodic amorphous cells of about 72 metal atoms, which a learned potential quenched and r²SCAN relaxed. The other methods are single points there, and the nuclei are at rest. DD-PBE0 has 1/ε∞ of exact exchange, and HISS is a double range-separated hybrid. DD-RSH-CAM has Thomas and Fermi's range here, counting the d shells, which isn't fitted to ε(q) as the published method's is. Each value is from six to eight cells, which the methods share, so they can agree on a difference that is only the cells' scatter. Cells that began to crystallise were dropped, and r²SCAN aged the rest by keeping the lower forms that passing defects set off. Real films are sputtered or grown, and not quenched. The gap is from the highest filled level to the lowest empty one. The former is a localised tail state, so it isn't a Tauc gap. Before any ageing, eight cells of InGaZnO₄ that were three times as large had mean gaps at Γ 11 ± 4% narrower in r²SCAN and 7 ± 2% in HSE06 than eight of this size (with standard errors). So the gap isn't converged in size, probably since a larger cell holds a deeper tail state. Against measured films, r²SCAN's densities of InGaZnO₄, In₂O₃ and Ga₂O₃ were 2.3% off and the peaks of six bond lengths 0.9% (root mean squares), within our bars of 5 and 2%. Ten measured gaps, of eight compositions from In:Ga:Zn 1:0:1 to Ga₂O₃, were compared with the nearest of ours. On average HSE06's were 21% too narrow, which misses our bar of 15%, r²SCAN's 56%, TASK's 25% and those of G₀W₀ on r²SCAN 6%, while HISS's were 8% too wide, DD-PBE0's 9% and DD-RSH-CAM's 34%. A measured gap is an extrapolated onset, which leaves out the tail states that set these. HSE06's changes with composition were off by 18% of the measured changes (0.14 eV), within our bar of 50%. With no bar set, for InGaZnO₄ and Ga₂O₃ the root of DD-PBE0's ε∞ was 3 to 5% under the refractive index at 620 to 980 nm, and that ε∞ with the ions' part was 1 and 10% over the static permittivity. The masses and edges weren't checked."], "members": [{"member": "In:Ga:Zn = 2:1:1, cooled at 10 K/ps", "note": "r²SCAN's standard error over 8 cells is 0.04. The two DD hybrids take 1/ε∞ = 0.267.", "r²SCAN": 1.25, "TASK": 2.2, "HSE06": 2.33, "HISS": 3.26, "DD-PBE0": 3.19, "DD-RSH-CAM": 3.97, "G₀W₀ on r²SCAN": 2.69}, {"member": "In:Ga:Zn = 1:2:1, cooled at 10 K/ps", "note": "r²SCAN's standard error over 8 cells is 0.04. The two DD hybrids take 1/ε∞ = 0.287.", "r²SCAN": 1.59, "TASK": 2.61, "HSE06": 2.73, "HISS": 3.67, "DD-PBE0": 3.8, "DD-RSH-CAM": 4.59, "G₀W₀ on r²SCAN": 3.27}], "agreement": {"margin": 0.1, "all methods": {"on_each_member's_sign": {"agree": 2, "disagree": 0}, "on_each_pair's_order": {"agree": 1, "disagree": 0}}, "TASK against r²SCAN": {"on_each_member's_sign": {"agree": 2, "disagree": 0}, "on_each_pair's_order": {"agree": 1, "disagree": 0}, "mean_difference": 0.985, "mean_absolute_difference_as_percent_of_the_mean_size": 69.4, "mean_absolute_difference_in_changes_between_members_as_percent_of_their_mean_size": 20.6}, "HSE06 against r²SCAN": {"on_each_member's_sign": {"agree": 2, "disagree": 0}, "on_each_pair's_order": {"agree": 1, "disagree": 0}, "mean_difference": 1.11, "mean_absolute_difference_as_percent_of_the_mean_size": 78.2, "mean_absolute_difference_in_changes_between_members_as_percent_of_their_mean_size": 17.6}, "HISS against r²SCAN": {"on_each_member's_sign": {"agree": 2, "disagree": 0}, "on_each_pair's_order": {"agree": 1, "disagree": 0}, "mean_difference": 2.04, "mean_absolute_difference_as_percent_of_the_mean_size": 144.0, "mean_absolute_difference_in_changes_between_members_as_percent_of_their_mean_size": 20.6}, "DD-PBE0 against r²SCAN": {"on_each_member's_sign": {"agree": 2, "disagree": 0}, "on_each_pair's_order": {"agree": 1, "disagree": 0}, "mean_difference": 2.08, "mean_absolute_difference_as_percent_of_the_mean_size": 146.1, "mean_absolute_difference_in_changes_between_members_as_percent_of_their_mean_size": 79.4}, "DD-RSH-CAM against r²SCAN": {"on_each_member's_sign": {"agree": 2, "disagree": 0}, "on_each_pair's_order": {"agree": 1, "disagree": 0}, "mean_difference": 2.86, "mean_absolute_difference_as_percent_of_the_mean_size": 201.4, "mean_absolute_difference_in_changes_between_members_as_percent_of_their_mean_size": 82.4}, "G₀W₀ on r²SCAN against r²SCAN": {"on_each_member's_sign": {"agree": 2, "disagree": 0}, "on_each_pair's_order": {"agree": 1, "disagree": 0}, "mean_difference": 1.56, "mean_absolute_difference_as_percent_of_the_mean_size": 109.9, "mean_absolute_difference_in_changes_between_members_as_percent_of_their_mean_size": 70.6}}}, {"quantity": "valence edge against a reference at the O atoms, in eV", "methods_and_checks": ["Plane-wave PAW calculations in the DFT code, on periodic amorphous cells of about 72 metal atoms, which a learned potential quenched and r²SCAN relaxed. The other methods are single points there, and the nuclei are at rest. DD-PBE0 has 1/ε∞ of exact exchange, and HISS is a double range-separated hybrid. DD-RSH-CAM has Thomas and Fermi's range here, counting the d shells, which isn't fitted to ε(q) as the published method's is. Each value is from six to eight cells, which the methods share, so they can agree on a difference that is only the cells' scatter. Cells that began to crystallise were dropped, and r²SCAN aged the rest by keeping the lower forms that passing defects set off. Real films are sputtered or grown, and not quenched. An edge's zero is the electrostatic potential within 0.5 Å of the O nuclei, less the free atom's, as a mean. It depends on the PAW datasets, so only changes between films in one method mean anything. Those aren't band offsets, since the zero moves with O's neighbours, as a core level does. Before any ageing, eight cells of InGaZnO₄ that were three times as large had mean gaps at Γ 11 ± 4% narrower in r²SCAN and 7 ± 2% in HSE06 than eight of this size (with standard errors). So the gap isn't converged in size, probably since a larger cell holds a deeper tail state."], "members": [{"member": "In:Ga:Zn = 2:1:1, cooled at 10 K/ps", "note": "r²SCAN's standard error over 8 cells is 0.04. The two DD hybrids take 1/ε∞ = 0.267.", "r²SCAN": -10.24, "TASK": -10.75, "HSE06": -11.04, "HISS": -12.08, "DD-PBE0": -11.58, "DD-RSH-CAM": -12.39}, {"member": "In:Ga:Zn = 1:2:1, cooled at 10 K/ps", "note": "r²SCAN's standard error over 8 cells is 0.03. The two DD hybrids take 1/ε∞ = 0.287.", "r²SCAN": -10.13, "TASK": -10.62, "HSE06": -10.96, "HISS": -11.99, "DD-PBE0": -11.65, "DD-RSH-CAM": -12.46}], "agreement": {"margin": 0.09, "all methods": {"on_each_member's_sign": {"agree": 2, "disagree": 0}, "on_each_pair's_order": {"agree": 0, "disagree": 0, "too_close_to_tell": 1}}, "TASK against r²SCAN": {"on_each_member's_sign": {"agree": 2, "disagree": 0}, "on_each_pair's_order": {"agree": 1, "disagree": 0}, "mean_difference": -0.5, "mean_absolute_difference_as_percent_of_the_mean_size": 4.9, "mean_absolute_difference_in_changes_between_members_as_percent_of_their_mean_size": 18.2}, "HSE06 against r²SCAN": {"on_each_member's_sign": {"agree": 2, "disagree": 0}, "on_each_pair's_order": {"agree": 0, "disagree": 0, "too_close_to_tell": 1}, "mean_difference": -0.815, "mean_absolute_difference_as_percent_of_the_mean_size": 8.0, "mean_absolute_difference_in_changes_between_members_as_percent_of_their_mean_size": 27.3}, "HISS against r²SCAN": {"on_each_member's_sign": {"agree": 2, "disagree": 0}, "on_each_pair's_order": {"agree": 0, "disagree": 0, "too_close_to_tell": 1}, "mean_difference": -1.85, "mean_absolute_difference_as_percent_of_the_mean_size": 18.2, "mean_absolute_difference_in_changes_between_members_as_percent_of_their_mean_size": 18.2}, "DD-PBE0 against r²SCAN": {"on_each_member's_sign": {"agree": 2, "disagree": 0}, "on_each_pair's_order": {"agree": 0, "disagree": 0, "too_close_to_tell": 1}, "mean_difference": -1.43, "mean_absolute_difference_as_percent_of_the_mean_size": 14.0, "mean_absolute_difference_in_changes_between_members_as_percent_of_their_mean_size": 163.6}, "DD-RSH-CAM against r²SCAN": {"on_each_member's_sign": {"agree": 2, "disagree": 0}, "on_each_pair's_order": {"agree": 0, "disagree": 0, "too_close_to_tell": 1}, "mean_difference": -2.24, "mean_absolute_difference_as_percent_of_the_mean_size": 22.0, "mean_absolute_difference_in_changes_between_members_as_percent_of_their_mean_size": 163.6}}}, {"quantity": "conduction edge against a reference at the O atoms, in eV", "methods_and_checks": ["Plane-wave PAW calculations in the DFT code, on periodic amorphous cells of about 72 metal atoms, which a learned potential quenched and r²SCAN relaxed. The other methods are single points there, and the nuclei are at rest. DD-PBE0 has 1/ε∞ of exact exchange, and HISS is a double range-separated hybrid. DD-RSH-CAM has Thomas and Fermi's range here, counting the d shells, which isn't fitted to ε(q) as the published method's is. Each value is from six to eight cells, which the methods share, so they can agree on a difference that is only the cells' scatter. Cells that began to crystallise were dropped, and r²SCAN aged the rest by keeping the lower forms that passing defects set off. Real films are sputtered or grown, and not quenched. An edge's zero is the electrostatic potential within 0.5 Å of the O nuclei, less the free atom's, as a mean. It depends on the PAW datasets, so only changes between films in one method mean anything. Those aren't band offsets, since the zero moves with O's neighbours, as a core level does."], "members": [{"member": "In:Ga:Zn = 2:1:1, cooled at 10 K/ps", "note": "r²SCAN's standard error over 8 cells is 0.008. The two DD hybrids take 1/ε∞ = 0.267.", "r²SCAN": -8.98, "TASK": -8.55, "HSE06": -8.71, "HISS": -8.82, "DD-PBE0": -8.39, "DD-RSH-CAM": -8.42}, {"member": "In:Ga:Zn = 1:2:1, cooled at 10 K/ps", "note": "r²SCAN's standard error over 8 cells is 0.01. The two DD hybrids take 1/ε∞ = 0.287.", "r²SCAN": -8.54, "TASK": -8.02, "HSE06": -8.23, "HISS": -8.31, "DD-PBE0": -7.85, "DD-RSH-CAM": -7.86}], "agreement": {"margin": 0.03, "all methods": {"on_each_member's_sign": {"agree": 2, "disagree": 0}, "on_each_pair's_order": {"agree": 1, "disagree": 0}}, "TASK against r²SCAN": {"on_each_member's_sign": {"agree": 2, "disagree": 0}, "on_each_pair's_order": {"agree": 1, "disagree": 0}, "mean_difference": 0.475, "mean_absolute_difference_as_percent_of_the_mean_size": 5.4, "mean_absolute_difference_in_changes_between_members_as_percent_of_their_mean_size": 20.5}, "HSE06 against r²SCAN": {"on_each_member's_sign": {"agree": 2, "disagree": 0}, "on_each_pair's_order": {"agree": 1, "disagree": 0}, "mean_difference": 0.29, "mean_absolute_difference_as_percent_of_the_mean_size": 3.3, "mean_absolute_difference_in_changes_between_members_as_percent_of_their_mean_size": 9.1}, "HISS against r²SCAN": {"on_each_member's_sign": {"agree": 2, "disagree": 0}, "on_each_pair's_order": {"agree": 1, "disagree": 0}, "mean_difference": 0.195, "mean_absolute_difference_as_percent_of_the_mean_size": 2.2, "mean_absolute_difference_in_changes_between_members_as_percent_of_their_mean_size": 15.9}, "DD-PBE0 against r²SCAN": {"on_each_member's_sign": {"agree": 2, "disagree": 0}, "on_each_pair's_order": {"agree": 1, "disagree": 0}, "mean_difference": 0.64, "mean_absolute_difference_as_percent_of_the_mean_size": 7.3, "mean_absolute_difference_in_changes_between_members_as_percent_of_their_mean_size": 22.7}, "DD-RSH-CAM against r²SCAN": {"on_each_member's_sign": {"agree": 2, "disagree": 0}, "on_each_pair's_order": {"agree": 1, "disagree": 0}, "mean_difference": 0.62, "mean_absolute_difference_as_percent_of_the_mean_size": 7.1, "mean_absolute_difference_in_changes_between_members_as_percent_of_their_mean_size": 27.3}}}, {"quantity": "electron's effective mass, in m₀", "methods_and_checks": ["Plane-wave PAW calculations in the DFT code, on periodic amorphous cells of about 72 metal atoms, which a learned potential quenched and r²SCAN relaxed. The other methods are single points there, and the nuclei are at rest. Each value is from six to eight cells, which the methods share, so they can agree on a difference that is only the cells' scatter. Cells that began to crystallise were dropped, and r²SCAN aged the rest by keeping the lower forms that passing defects set off. Real films are sputtered or grown, and not quenched. The mass is the mean of three at the conduction band's minimum, with no carriers."], "members": [{"member": "In:Ga:Zn = 2:1:1, cooled at 10 K/ps", "note": "r²SCAN's standard error over 8 cells is 0.001.", "r²SCAN": 0.222, "TASK": 0.277, "HSE06": 0.247}, {"member": "In:Ga:Zn = 1:2:1, cooled at 10 K/ps", "note": "r²SCAN's standard error over 8 cells is 0.002.", "r²SCAN": 0.253, "TASK": 0.31, "HSE06": 0.276}], "agreement": {"margin": 0.004, "all methods": {"on_each_member's_sign": {"agree": 2, "disagree": 0}, "on_each_pair's_order": {"agree": 1, "disagree": 0}}, "TASK against r²SCAN": {"on_each_member's_sign": {"agree": 2, "disagree": 0}, "on_each_pair's_order": {"agree": 1, "disagree": 0}, "mean_difference": 0.056, "mean_absolute_difference_as_percent_of_the_mean_size": 23.6, "mean_absolute_difference_in_changes_between_members_as_percent_of_their_mean_size": 6.5}, "HSE06 against r²SCAN": {"on_each_member's_sign": {"agree": 2, "disagree": 0}, "on_each_pair's_order": {"agree": 1, "disagree": 0}, "mean_difference": 0.024, "mean_absolute_difference_as_percent_of_the_mean_size": 10.1, "mean_absolute_difference_in_changes_between_members_as_percent_of_their_mean_size": 6.5}}}, {"quantity": "optical permittivity ε∞", "methods_and_checks": ["Plane-wave PAW calculations in the DFT code, on periodic amorphous cells of about 72 metal atoms, which a learned potential quenched and r²SCAN relaxed. The other methods are single points there, and the nuclei are at rest. Each value is from six to eight cells, which the methods share, so they can agree on a difference that is only the cells' scatter. Cells that began to crystallise were dropped, and r²SCAN aged the rest by keeping the lower forms that passing defects set off. Real films are sputtered or grown, and not quenched. DD-PBE0's share of exact exchange is here 1.11 over r²SCAN's ε∞ of the cell."], "members": [{"member": "In:Ga:Zn = 2:1:1, cooled at 10 K/ps", "note": "r²SCAN's standard error over 8 cells is 0.02.", "r²SCAN": 4.17, "DD-PBE0": 3.75}, {"member": "In:Ga:Zn = 1:2:1, cooled at 10 K/ps", "note": "r²SCAN's standard error over 8 cells is 0.02.", "r²SCAN": 3.85, "DD-PBE0": 3.48}], "agreement": {"margin": 0.05, "DD-PBE0 against r²SCAN": {"on_each_member's_sign": {"agree": 2, "disagree": 0}, "on_each_pair's_order": {"agree": 1, "disagree": 0}, "mean_difference": -0.395, "mean_absolute_difference_as_percent_of_the_mean_size": 9.9, "mean_absolute_difference_in_changes_between_members_as_percent_of_their_mean_size": 15.6}}}, {"quantity": "ions' part of the static permittivity", "methods_and_checks": ["Plane-wave PAW calculations in the DFT code, on periodic amorphous cells of about 72 metal atoms, which a learned potential quenched and r²SCAN relaxed. The other methods are single points there, and the nuclei are at rest. Each value is from six to eight cells, which the methods share, so they can agree on a difference that is only the cells' scatter. Cells that began to crystallise were dropped, and r²SCAN aged the rest by keeping the lower forms that passing defects set off. Real films are sputtered or grown, and not quenched. The ions' part is harmonic and at fixed strain, and one soft mode can raise it greatly, so a film's is its cells' median."], "members": [{"member": "In:Ga:Zn = 2:1:1, cooled at 10 K/ps", "note": "r²SCAN's standard error over 8 cells is 1.", "r²SCAN": 10.0}, {"member": "In:Ga:Zn = 1:2:1, cooled at 10 K/ps", "note": "r²SCAN's standard error over 8 cells is 0.2.", "r²SCAN": 8.7}]}, {"quantity": "density, in g/cm³", "methods_and_checks": ["Plane-wave PAW calculations in the DFT code, on periodic amorphous cells of about 72 metal atoms, which a learned potential quenched and r²SCAN relaxed. The other methods are single points there, and the nuclei are at rest. Each value is from six to eight cells, which the methods share, so they can agree on a difference that is only the cells' scatter. Cells that began to crystallise were dropped, and r²SCAN aged the rest by keeping the lower forms that passing defects set off. Real films are sputtered or grown, and not quenched."], "members": [{"member": "In:Ga:Zn = 2:1:1, cooled at 10 K/ps", "note": "r²SCAN's standard error over 8 cells is 0.04.", "r²SCAN": 6.1}, {"member": "In:Ga:Zn = 1:2:1, cooled at 10 K/ps", "note": "r²SCAN's standard error over 8 cells is 0.04.", "r²SCAN": 5.66}]}, {"quantity": "mean In–O bond, in Å", "methods_and_checks": ["Plane-wave PAW calculations in the DFT code, on periodic amorphous cells of about 72 metal atoms, which a learned potential quenched and r²SCAN relaxed. The other methods are single points there, and the nuclei are at rest. Each value is from six to eight cells, which the methods share, so they can agree on a difference that is only the cells' scatter. Cells that began to crystallise were dropped, and r²SCAN aged the rest by keeping the lower forms that passing defects set off. Real films are sputtered or grown, and not quenched. A metal atom is bonded to each O within 2.65 Å for In, 2.4 for Ga and 2.5 for Zn."], "members": [{"member": "In:Ga:Zn = 2:1:1, cooled at 10 K/ps", "note": "r²SCAN's standard error over 8 cells is 0.004.", "r²SCAN": 2.18}, {"member": "In:Ga:Zn = 1:2:1, cooled at 10 K/ps", "note": "r²SCAN's standard error over 8 cells is 0.003.", "r²SCAN": 2.18}]}, {"quantity": "mean Ga–O bond, in Å", "methods_and_checks": ["Plane-wave PAW calculations in the DFT code, on periodic amorphous cells of about 72 metal atoms, which a learned potential quenched and r²SCAN relaxed. The other methods are single points there, and the nuclei are at rest. Each value is from six to eight cells, which the methods share, so they can agree on a difference that is only the cells' scatter. Cells that began to crystallise were dropped, and r²SCAN aged the rest by keeping the lower forms that passing defects set off. Real films are sputtered or grown, and not quenched. A metal atom is bonded to each O within 2.65 Å for In, 2.4 for Ga and 2.5 for Zn."], "members": [{"member": "In:Ga:Zn = 2:1:1, cooled at 10 K/ps", "note": "r²SCAN's standard error over 8 cells is 0.006.", "r²SCAN": 1.893}, {"member": "In:Ga:Zn = 1:2:1, cooled at 10 K/ps", "note": "r²SCAN's standard error over 8 cells is 0.005.", "r²SCAN": 1.894}]}, {"quantity": "mean Zn–O bond, in Å", "methods_and_checks": ["Plane-wave PAW calculations in the DFT code, on periodic amorphous cells of about 72 metal atoms, which a learned potential quenched and r²SCAN relaxed. The other methods are single points there, and the nuclei are at rest. Each value is from six to eight cells, which the methods share, so they can agree on a difference that is only the cells' scatter. Cells that began to crystallise were dropped, and r²SCAN aged the rest by keeping the lower forms that passing defects set off. Real films are sputtered or grown, and not quenched. A metal atom is bonded to each O within 2.65 Å for In, 2.4 for Ga and 2.5 for Zn."], "members": [{"member": "In:Ga:Zn = 2:1:1, cooled at 10 K/ps", "note": "r²SCAN's standard error over 8 cells is 0.005.", "r²SCAN": 2.011}, {"member": "In:Ga:Zn = 1:2:1, cooled at 10 K/ps", "note": "r²SCAN's standard error over 8 cells is 0.005.", "r²SCAN": 2.015}]}, {"quantity": "mean number of bonds of In", "methods_and_checks": ["Plane-wave PAW calculations in the DFT code, on periodic amorphous cells of about 72 metal atoms, which a learned potential quenched and r²SCAN relaxed. The other methods are single points there, and the nuclei are at rest. Each value is from six to eight cells, which the methods share, so they can agree on a difference that is only the cells' scatter. Cells that began to crystallise were dropped, and r²SCAN aged the rest by keeping the lower forms that passing defects set off. Real films are sputtered or grown, and not quenched. A metal atom is bonded to each O within 2.65 Å for In, 2.4 for Ga and 2.5 for Zn."], "members": [{"member": "In:Ga:Zn = 2:1:1, cooled at 10 K/ps", "note": "r²SCAN's standard error over 8 cells is 0.06.", "r²SCAN": 5.49}, {"member": "In:Ga:Zn = 1:2:1, cooled at 10 K/ps", "note": "r²SCAN's standard error over 8 cells is 0.04.", "r²SCAN": 5.54}]}, {"quantity": "mean number of bonds of Ga", "methods_and_checks": ["Plane-wave PAW calculations in the DFT code, on periodic amorphous cells of about 72 metal atoms, which a learned potential quenched and r²SCAN relaxed. The other methods are single points there, and the nuclei are at rest. Each value is from six to eight cells, which the methods share, so they can agree on a difference that is only the cells' scatter. Cells that began to crystallise were dropped, and r²SCAN aged the rest by keeping the lower forms that passing defects set off. Real films are sputtered or grown, and not quenched. A metal atom is bonded to each O within 2.65 Å for In, 2.4 for Ga and 2.5 for Zn."], "members": [{"member": "In:Ga:Zn = 2:1:1, cooled at 10 K/ps", "note": "r²SCAN's standard error over 8 cells is 0.05.", "r²SCAN": 4.33}, {"member": "In:Ga:Zn = 1:2:1, cooled at 10 K/ps", "note": "r²SCAN's standard error over 8 cells is 0.05.", "r²SCAN": 4.38}]}, {"quantity": "mean number of bonds of Zn", "methods_and_checks": ["Plane-wave PAW calculations in the DFT code, on periodic amorphous cells of about 72 metal atoms, which a learned potential quenched and r²SCAN relaxed. The other methods are single points there, and the nuclei are at rest. Each value is from six to eight cells, which the methods share, so they can agree on a difference that is only the cells' scatter. Cells that began to crystallise were dropped, and r²SCAN aged the rest by keeping the lower forms that passing defects set off. Real films are sputtered or grown, and not quenched. A metal atom is bonded to each O within 2.65 Å for In, 2.4 for Ga and 2.5 for Zn."], "members": [{"member": "In:Ga:Zn = 2:1:1, cooled at 10 K/ps", "note": "r²SCAN's standard error over 8 cells is 0.03.", "r²SCAN": 4.19}, {"member": "In:Ga:Zn = 1:2:1, cooled at 10 K/ps", "note": "r²SCAN's standard error over 8 cells is 0.04.", "r²SCAN": 4.24}]}, {"quantity": "mean number of bonds of O", "methods_and_checks": ["Plane-wave PAW calculations in the DFT code, on periodic amorphous cells of about 72 metal atoms, which a learned potential quenched and r²SCAN relaxed. The other methods are single points there, and the nuclei are at rest. Each value is from six to eight cells, which the methods share, so they can agree on a difference that is only the cells' scatter. Cells that began to crystallise were dropped, and r²SCAN aged the rest by keeping the lower forms that passing defects set off. Real films are sputtered or grown, and not quenched. A metal atom is bonded to each O within 2.65 Å for In, 2.4 for Ga and 2.5 for Zn."], "members": [{"member": "In:Ga:Zn = 2:1:1, cooled at 10 K/ps", "note": "r²SCAN's standard error over 8 cells is 0.03.", "r²SCAN": 3.54}, {"member": "In:Ga:Zn = 1:2:1, cooled at 10 K/ps", "note": "r²SCAN's standard error over 8 cells is 0.02.", "r²SCAN": 3.37}]}]}